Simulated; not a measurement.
{"formula": "HfNbAl4", "space_group": "F-43m", "property": "orbital make-up of the electronic states", "method": {"name": "r²SCAN, with Löwdin's projections of the states", "program": "our DFT code", "known_error": "In our tests on 61 crystals, our DFT code and VASP agreed within 0.05 eV on a centre and 1 point on a share nine times in ten, but another choice of orbitals often changes a share by 10 to 60% of itself, and typically moves a centre by 0.1 eV, or by 0.3 for an early metal's d and 0.7 for a metal's p."}, "notes": ["Our DFT code projects the states on free atoms' orbitals, made orthogonal by Löwdin's method, and our own script averages over energy, so counts and shares are approximate.", "A shell's centre is the mean energy of the middle 80% of its filled states, over all its element's atoms, and its marks are the means around their 10% and 90% points. Its count includes its share of the bonds, so a formally empty shell has one too.", "Energies are from the Fermi level, and states are counted down to −17 eV. A shell may have gaps between its marks, so its centre is a mean and needn't be a level. Weight in a distant band can pull a mark far out, and the centre too.", "Densities of states are of both spins, and are converged to about 5%, except beside narrow peaks and in dips. Those at the Fermi level are averaged over about 0.1 eV, so beside a steep edge they take in its tail.", "The rest of the states lies in shells that aren't named, such as most elements' outer s, or in no orbital, as between the atoms. Most metals' empty p shells aren't projected on, so their neighbours' counts and shares take in part of that weight.", "These states are calculated without spin–orbit coupling, which would split Hf 5d."], "structure": {"cell": {"a": 7.33}, "sites": [["Hf", "4a", 0, 0, 0], ["Nb", "4c", 0.25, 0.25, 0.25], ["Al", "16e", 0.6254, 0.6254, 0.6254]], "relaxed_in": "r²SCAN", "starting_structure": "a calculated one from the Alexandria database"}, "values": {"filled_shells": {"Hf 5d": {"electrons_per_atom": 3.2, "centre_eV": -2.44, "lower_mark_eV": -5.8, "upper_mark_eV": -0.6}, "Nb 4d": {"electrons_per_atom": 4.5, "centre_eV": -2.13, "lower_mark_eV": -5.0, "upper_mark_eV": -0.6}, "Al 3p": {"electrons_per_atom": 2.3, "centre_eV": -4.44, "lower_mark_eV": -8.7, "upper_mark_eV": -1.7}}, "states_at_the_fermi_level_per_eV_per_atom": 0.33, "mean_states_per_eV_per_atom_in_ranges_from_the_fermi_level": {"−1.5 to 0 eV": 0.37, "−0.3 to 0 eV": 0.35, "0 to 0.3 eV": 0.47, "0 to 1.5 eV": 0.61}, "shares_at_the_fermi_level_percent": {"Hf 5d": 35, "Nb 4d": 32, "Al 3p": 20, "the rest": 12}, "states_at_the_fermi_level_per_eV_per_atom_of_its_element": {"Hf 5d": 0.68, "Nb 4d": 0.63, "Al 3p": 0.1}}, "ground_state": {"method": "r²SCAN", "program": "our DFT code", "energy_above_hull_meV_per_atom": 54, "magnetic_order": "none"}, "notes_on_the_results": {"notes": ["Within 1.5 eV of the Fermi level the density of states, per eV and atom and averaged over about 0.1 eV, is highest (0.91) at the lower end of that range. Within 1.5 eV of the Fermi level it is lowest (0.049) at −0.65 eV."]}, "run_times": {"this_property": ["Our DFT code, r²SCAN single point with density of states (6 atoms, 9×9×9 k-mesh, 16×16×16 k-mesh for the density of states): 16 s on 4 vCPUs (AMD EPYC)."]}}